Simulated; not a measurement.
{"property": "adsorption energy beyond DFT", "adsorbate": "F", "adsorbate_name": "fluorine atom", "adsorbate_formula": "F", "surface": "bare Pt(111)", "series": ["Adsorption of single atoms on bare Pt(111), changing the element", "Adsorption of the radicals CH3, NH2, OH and F on bare Pt(111), changing the element", "Adsorption of F on the close-packed faces of bare metals, changing the metal"], "definition": "The energy of the slab with one adsorbate, less those of the relaxed clean slab and the free adsorbate, so that a negative one means binding. It has no zero-point, thermal or spin–orbit term.", "slab": "The slab was cut from the bulk crystal, with 4 atomic layers. The lowest 2 are held at the bulk's places. Its cell has 64 Pt, and one adsorbate on one side, which is 0.94 per nm².", "structures": "A value beyond DFT is from single points on r²SCAN+rVV10's lattice and structures, and not at its own minimum. The structure with the adsorbate is the lowest found in which it stays whole, from poses that learned potentials proposed. It is bonded to 1 Pt of the surface.", "methods": {"RPA": "Exact exchange and the RPA's correlation on PBEsol's orbitals, with PAW, cutoffs of 570 eV for the orbitals and 200 eV for the response, and the DFT code's own corrections for that cutoff and for the mesh. It takes the whole slab, without spin, in a cell 22 Å high, with a shifted 2×2 mesh, and the free adsorbate in a box, spin-polarised, with 1 unpaired electron. The slab has Fermi–Dirac smearing of 0.1 eV.", "the functionals": "Plane-wave PAW DFT, with a dipole correction and Gaussian smearing of 0.2 eV, extrapolated to none. r²SCAN+rVV10 relaxed the slabs at a cutoff of 570 eV with a Γ-centred 3×3 mesh. rev-vdW-DF2, vdW-DF2 and RPBE each relaxed the lowest structure and its references again, with no search of its own (so a looser form may be lower in it) and with the slab scaled to its own lattice, at 510 eV (570 for vdW-DF2). The free adsorbate is in a box, at Γ with 0.01 eV of smearing. The DFT code's cutoffs are the middle of a smooth edge, and its single points have its search for lower electronic states. The slab's runs have no spin, and that with the adsorbate was tested for a magnetic state."}, "known_errors": {"beyond DFT": "This sort of face and adsorbate is unchecked against measurements. Against 14 measured energies of H, O, I, CH₃, CO and NO on late transition metals, RPA erred by 0.12 eV (6%) on average, which met our marks; r²SCAN+rVV10 erred by 0.54 eV (27%) in the same cases. In tests of convergence alone, a finer mesh or a higher response cutoff moved the RPA by 0.01 eV (1%) on average.", "the functionals": "Against 21 measured energies of atoms, CH₃, CO and NO on late transition metals, most at a higher coverage than ours, r²SCAN+rVV10 failed our check. It missed them by 0.55 eV on average (23% of their mean), always binding too strongly, and changes between like cases by 0.14 eV (38%). The other methods' errors in the energies were 20% in rev-vdW-DF2, 8% in vdW-DF2 and 8% in RPBE. For CO and NO alone r²SCAN+rVV10's error was 51%, and it put CO on another site on 4 of 5 metals where it is measured on top. None of those adsorbates had F. Against the RPA on its own structures, on Cu, Ru, Mo and TiN, r²SCAN+rVV10 bound molecules more strongly by 0.42 eV on average (44%, in 38 cases), and atoms and radicals by 0.45 eV (12%, in 17). rev-vdW-DF2 did so by 21% and 13%. In 70 random cases, two searches that were at least as thorough as this one differed by over 0.05 eV in five (by up to 1.2 eV, or about 50%), and in a sixth only one of them found a minimum with the molecule whole. So a lower structure is missed in a few per cent or more. In 25 cases, 1.3 to 2 times the area moved the energy by 0.02 eV on average (1%), and 0.19 at most. On ten metallic faces two more held layers moved CO's and O's energies by 0.06 eV on average (2%), and by 0.13 at most."}, "notes": ["The energies here count from the unsheared slab, with the crystal's own stacking."], "doubts": ["Some of these results are doubtful; see the notes after them."], "adsorption_energy_eV": {"RPA": -2.25, "r²SCAN+rVV10": -2.96, "rev-vdW-DF2": -3.1, "vdW-DF2": -2.94, "RPBE": -2.71}, "agreement": "All the methods agree on the sign.", "structure": {"about": "In Å, from the slab's nearest atom, with z along the outward normal.", "cell_ang": [[11.102, 0.0, 0.0], [-5.551, 9.615, 0.0], [0.0, 0.0, 24.0]], "adsorbate": ["F 0.00 0.00 1.95"], "nearest_atoms_of_the_slab": ["Pt 0.00 0.00 0.00", "Pt -1.40 2.43 -0.08", "Pt -2.80 0.00 -0.08", "Pt 1.40 2.43 -0.08", "Pt -1.40 -2.43 -0.08", "Pt 2.80 0.00 -0.08", "Pt 1.40 -2.43 -0.08", "Pt 0.00 -1.59 -2.32", "Pt 1.38 0.80 -2.32", "Pt -1.38 0.80 -2.32"]}, "notes_on_the_results": {"doubts": ["In r²SCAN+rVV10, the DFT code gave the warning unconfirmed_nonmagnetic_state for the slab with the adsorbate."]}, "run_times": ["the RPA on PBEsol's orbitals, in the DFT code, 2 runs (64 to 65 atoms): 173 to 189 s each on one H200.", "the RPA on PBEsol's orbitals, in the DFT code (1 atoms): 12 s on one H100."]}